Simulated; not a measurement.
{"formula": "Pr2Co5B2", "space_group": "Cmcm", "property": "Bader charges", "method": {"name": "r²SCAN, with Bader's analysis of the density", "program": "our DFT code", "known_error": "In our tests on ten compounds of lanthanides with 4f in the core, our DFT code's charge on the lanthanide was 0.03 to 0.08 e higher than VASP's, and no other element's differed by more."}, "notes": ["Sites are numbered by element in the order of the structure's list, and are given only where an element's atoms differ by 0.05 e or more.", "A Bader charge is not an oxidation state: in a salt it's usually smaller, and in an alloy it also counts how the atoms share the space.", "Our own script averages the atoms' charges, and gives any maximum of the density on a bond between two like atoms of a non-metal or metalloid to those atoms.", "Electrons between the atoms, as in an electride, count as an atom's unless the density has a maximum there.", "The remaining notes are on the crystal's structure and ground state.", "Pr is calculated as trivalent, with its 4f electrons held in the core, so their moment and levels are left out. Its PAW file is pslibrary's, regenerated with an added f projector that was set by agreement with VASP.", "r²SCAN puts the magnetic metals Cr, Fe and Co too low in energy beside many of their compounds, so one that has been made can seem unstable, most of all where that element is among its competing phases.", "r²SCAN can give a metal moments that are too large, or that the real one lacks, and can choose the wrong order."], "caution": "The crystal's structure or ground state is in some doubt; see the notes after the results.", "structure": {"cell": {"a": 5.185, "b": 9.086, "c": 20.014}, "sites": [["Pr", "8f", 0, 0.313, 0.1757], ["Pr", "8f", 0, 0.3319, 0.0219], ["Co", "4a", 0, 0, 0], ["Co", "4c", 0, 0.8148, 0.25], ["Co", "8f", 0, 0.18, 0.6113], ["Co", "8g", 0.249, 0.5657, 0.25], ["Co", "16h", 0.2452, 0.0645, 0.1068], ["B", "8f", 0, 0.0171, 0.679], ["B", "8f", 0, 0.352, 0.6761]], "relaxed_in": "r²SCAN", "starting_structure": "a calculated one from the Materials Project"}, "values": {"mean_charges_e": {"Pr": 1.25, "Co": -0.3, "B": -0.51}, "charges_of_unlike_sites_e": {"Pr1": 1.38, "Pr2": 1.12, "Co1": -0.53, "Co2": -0.11, "Co3": -0.36, "Co4": -0.13, "Co5": -0.34, "B1": -0.48, "B2": -0.53}, "mean_basin_volumes_Å3": {"Pr": 17.9, "Co": 13.0, "B": 8.6}}, "ground_state": {"method": "r²SCAN", "program": "our DFT code", "energy_above_hull_meV_per_atom": 115, "magnetic_order_without_4f_moments": "antiferromagnetic", "kind_of_order_is_decided_in_this_method": false}, "notes_on_the_results": {"notes": ["The remaining notes are on the crystal's structure and ground state.", "The crystal's relaxation began in space group P6_3/mmc with 36 atoms in the primitive cell, and didn't keep that symmetry.", "The magnetic order is undecided, since the lowest states are too close to rank with confidence."]}, "run_times": {"this_property": ["Our DFT code, r²SCAN single point with Bader charges (72 atoms, 150 k-points, spin-polarised): 72 min on 16 vCPUs (Intel Xeon)."]}}